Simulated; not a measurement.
{"formula": "Cu2ScF8", "space_group": "C2/m", "property": "magnetic ground state among collinear orders", "method": {"name": "r²SCAN", "program": "dft", "known_error": "On oxides and halides that come out as metals without a U in our tests, it told rightly whether a magnet has a net moment or is an antiferromagnet in 25 of 44, and gave moments to 32 of 38 that have no magnetic order. Its competing phases and elements may have used any of our builds. Put on one zero, their energies agreed within 0.13 meV per atom in nine of ten, but about one magnetic run in fifty ended in another state."}, "notes": ["The moments are spins alone, and a site's is that within a sphere whose radius is about 0.4 of its atom's shortest bond.", "A label such as F1 counts that element's sites, in the structure's order.", "Without a U, r²SCAN can turn an insulating oxide or halide with moments into a metal.", "r²SCAN can give a metal moments that are too large, or that the real one lacks, and can choose the wrong order."], "caution": "Some of these results are doubtful; see the notes after them.", "values": {"magnetic_order": "antiferromagnetic", "kind_of_order_is_decided_in_this_method": false, "net_moment_μB_per_formula_unit": 0.0, "site_moments_μB": {"Cu": [1.03, -1.03], "F1": [0.08, -0.08], "F2": [0.2, -0.2], "F3": [0.08, -0.08]}, "list_of_orders": [{"order": "the ground state's order (spins opposed in none of the Cu–Cu pairs at 3.00 Å, none at 4.27 Å and half at 4.59 Å)", "energy_meV_per_magnetic_atom": -1.8}, {"order": "spins opposed in none of the Cu–Cu pairs at 3.00 Å, none at 4.27 Å and all at 4.59 Å", "energy_meV_per_magnetic_atom": -0.2}, {"order": "parallel spins", "energy_meV_per_magnetic_atom": 0}, {"order": "spins opposed in all of the Cu–Cu pairs at 3.00 Å, none at 4.27 Å and none at 4.59 Å", "energy_meV_per_magnetic_atom": 11.3}, {"order": "spins opposed in all of the Cu–Cu pairs at 3.00 Å, all at 4.27 Å and all at 4.59 Å", "energy_meV_per_magnetic_atom": 125}]}, "structure": {"cell": {"a": 9.123, "b": 6.69, "c": 4.267, "beta": 91.89}, "sites": [["Cu", "4i", 0.3821, 0, 0.7463], ["Sc", "2a", 0, 0, 0], ["F", "4i", 0.1784, 0, 0.7381], ["F", "4i", 0.4073, 0, 0.2491], ["F", "8j", 0.1068, 0.2206, 0.2417]], "relaxed_in": "r²SCAN", "starting_structure": "a calculated one from the Alexandria database"}, "ground_state": {"method": "r²SCAN", "program": "dft", "energy_above_hull_meV_per_atom": 44}, "notes_on_the_results": {"notes": ["By their coarse meshes of k-points, the list's energies can be several meV off.", "The magnetic order is undecided, since the lowest states are too close to rank with confidence. One of them has a net moment of 3.0 μB per formula unit, and the values are for another. Spins are parallel out to 4.27 Å, and opposed in half of the Cu–Cu pairs at 4.59 Å and in half at 4.69 Å. The spins form (110) layers 1.3 to 4.1 Å apart, two up and two down. The pairs that F bridges at over 140° are Cu–F–Cu at 4.27 Å (168°), all parallel.", "This is the lowest state found from 14 collinear starts. The list's distances and energies, per Cu, are from rougher runs with fewer k-points, on the structure relaxed from parallel spins. With the full k-points, and relaxed only where that promised a gain, this state lies 1.9 meV per Cu below parallel spins. Relaxing this order promised next to no gain, so its structure is the one to which the parallel start relaxed. The list leaves out further states, from +17.6 up.", "The ground state's Fermi level lies about 0.6 eV below a gap of about 0.8 eV, with 2 holes between them for every 22 atoms."]}}